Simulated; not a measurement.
{"formula": "RhTe", "space_group": "P6_3/mmc", "property": "electron–phonon coupling and superconductivity", "method": {"name": "Harmonic phonons and their coupling to the electrons by linear response in r²SCAN, without spin–orbit coupling, and then the isotropic Eliashberg equations, with an assumed μ* of 0.13, the conventional value (arXiv:cond-mat/9604124), which we take at the phonons' root mean square energy", "program": "dft", "known_error": "In our tests on 39 superconductors it gave 0.3 to 5.5 times the measured transition temperature, and typically 1.3 times, on 20 its λ was typically 1.5 times the value inferred from experiment, and a few metals that hardly superconduct, or don't, got transitions of up to 12 K."}, "notes": ["The mesh of phonons stands for a supercell 11 Å wide. The electrons' smearing of 0.4 eV, with which the phonons were calculated, can hide a weak charge-density wave. For the sums over the Fermi surface, the phonons and their coupling were interpolated onto a much denser mesh.", "Our own script gets the gap at 0 K, which is Δ and not 2Δ, from the isotropic transition by Mitrović's fit, the coherence length from that gap, and the penetration depth from λ and the plasma energy, as means over directions for a crystal without defects.", "The remaining notes are on the crystal's structure and ground state.", "A real form can lie above another if it is made at high pressure or temperature. DFT can also misrank two forms, as r²SCAN puts rutile above anatase, and hcp Co above bcc."], "caution": "Some of these results are doubtful; see the notes after them.", "structure": {"cell": {"a": 4.021, "c": 5.708}, "sites": [["Rh", "2a", 0, 0, 0], ["Te", "2c", "1/3", "2/3", 0.25]], "relaxed_in": "r²SCAN", "starting_structure": "a measured one from the Crystallography Open Database"}, "values": {"electron_phonon_coupling_lambda": 0.64, "lambda_by_the_element_that_moves": {"Rh": 0.37, "Te": 0.27}, "three_lowest_branches_share_of_lambda_percent": 44, "most_strongly_coupled_share_of_the_zone_that_gives_half_of_lambda_percent": 45, "superconducting_temperature_K": 2.5, "superconducting_temperature_at_other_mu_star_K": {"0.10": 3.6, "0.16": 1.7}, "superconducting_temperature_anisotropic_K": 3.1, "superconducting_temperature_by_mcmillans_formula_K": 2.7, "superconducting_temperature_by_allen_and_dynes_formula_K": 2.8, "superconducting_gap_meV": 0.39, "gap_spread_percent": 81, "london_penetration_depth_nm": 44, "coherence_length_nm": 220, "sommerfeld_coefficient_with_phonon_enhancement_mJ_per_K2_per_mol_of_formula_units": 4.5, "states_of_both_spins_at_fermi_level_per_eV_per_atom": 0.58, "plasma_energy_eV": 5.7, "root_mean_square_fermi_speed_1e6_m_per_s": 0.65, "coupling_weighted_logarithmic_mean_phonon_energy_meV": 12, "coupling_weighted_root_mean_square_phonon_energy_meV": 13, "lambda_times_mean_square_phonon_energy_meV2": 110, "phonon_energy_below_which_half_of_lambda_lies_meV": 12, "highest_phonon_energy_meV": 27}, "ground_state": {"method": "r²SCAN", "program": "dft", "energy_above_hull_meV_per_atom": 54, "magnetic_order": "none"}, "notes_on_the_results": {"notes": ["The anisotropic transition temperature is from equations that let the gap vary over the Fermi surface, and follow the density of states away from the Fermi level. At a quarter of that temperature, the middle 90% of the states at the Fermi level have gaps of 0.30 to 0.65 meV, a spread of 81% of their mean.", "With an eighth of the points on the mesh for the Fermi surface, λ comes out within 1%, and the transition within 0.1 K. The full mesh's density of states is within 3% of the converged one. The phonons' own mesh wasn't refined. At q = (0.5, 0, 0) and q = (0.5, 0, 0.5) in the reciprocal axes of the cell that is given, where a distortion would double the primitive cell, the phonons are merely interpolated, so an instability there could be missed.", "The remaining notes are on the crystal's structure and ground state.", "The crystal lies 54 meV per atom above another structure of this formula, one built by analogy with a form of Rh₂SnTe, in space group P2_1/c."]}, "run_times": {"this_property": ["r²SCAN single point (4 atoms, 144 k-points): 4 s on 4 vCPUs (Intel Xeon).", "r²SCAN relaxation (4 atoms, 567 k-points, 3 steps): 7 s on 4 vCPUs (AMD EPYC).", "r²SCAN relaxation (4 atoms, 3,468 k-points, 3 steps): 8 s on 16 vCPUs (AMD EPYC).", "r²SCAN DFPT electron–phonon coupling with its ground state, Boltzmann resistivity and Eliashberg equations (4 atoms, 486 k-points, 18-point q-mesh, 9,216-point fine k- and q-mesh): 6.2 min on 16 vCPUs (AMD EPYC).", "Together these used 1.7 vCPU-hours."]}}